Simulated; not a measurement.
{"formula": "Nb3In", "space_group": "Pm-3n", "property": "phonon-limited electrical resistivity", "method": {"name": "An attempt at harmonic phonons and their coupling to the electrons by linear response in r²SCAN, without spin–orbit coupling", "program": "dft", "known_error": "In our tests, several metals that have been made had an imaginary phonon in PBEsol, and of the 48 that didn't, three had one in r²SCAN."}, "notes": ["The remaining notes are on the crystal's structure and ground state.", "A real form can lie above another if it is made at high pressure or temperature. DFT can also misrank two forms, as r²SCAN puts rutile above anatase, and hcp Co above bcc."], "structure": {"cell": {"a": 5.306}, "sites": [["Nb", "6c", 0.25, 0, 0.5], ["In", "2a", 0, 0, 0]], "relaxed_in": "r²SCAN", "starting_structure": "a measured one from the Crystallography Open Database"}, "values": {"resistivity_300K_microohm_cm": null}, "ground_state": {"method": "r²SCAN", "program": "dft", "energy_above_hull_meV_per_atom": 33, "magnetic_order": "none"}, "notes_on_the_results": {"notes": ["No value is given. In r²SCAN it has an imaginary harmonic phonon, of 5.3i meV at q = (0.5, 0, 0) in the reciprocal axes of the cell that is given. The crystal may distort, or be held by its atoms' own motion, or the functional may be wrong. Over the two modes of that frequency, Nb has 76% of the atoms' mean square displacement and In 24%. Of the mean square motion between Nb and its nearest neighbours (Nb), nearly all is across the bonds. There were 2 runs, in which the phonons' mesh, the k-points and the Fermi surface's mesh stood for supercells of the following widths. At 16, 32 and 85 Å, a calculated phonon was imaginary, at 2.0i meV. At 18, 37 and 92 Å, a calculated phonon was imaginary, at 5.3i meV.", "The remaining notes are on the crystal's structure and ground state.", "The crystal lies 33 meV per atom above another structure of this formula, one from Alexandria in space group P4/mmm."]}, "run_times": {"this_property": ["r²SCAN single point, 2 runs (8 atoms): 3 s (54 k-points) and 9 s (686 k-points) on 4 vCPUs (Intel Xeon 6975P-C).", "r²SCAN relaxation (8 atoms, 256 k-points, 3 steps): 8 s on 4 vCPUs (Intel Xeon 6975P-C).", "r²SCAN DFPT electron–phonon coupling with its ground state, Boltzmann resistivity and Eliashberg equations, completed despite an imaginary phonon (8 atoms, 6×6×6 k-mesh, 3×3×3 q-mesh, 16×16×16 fine k- and q-mesh): 4.6 min on 60 vCPUs (AMD EPYC).", "r²SCAN DFPT electron–phonon coupling with its ground state, Boltzmann resistivity and Eliashberg equations, stopped early after an imaginary phonon (8 atoms, 256 k-points, 32-point q-mesh): 76 s on 60 vCPUs (Intel Xeon).", "Together these used 5.9 vCPU-hours."]}}